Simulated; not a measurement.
{"formula": "LiTlGeF6", "space_group": "P312", "property": "electric field gradients and quadrupole couplings", "method": {"name": "r²SCAN", "program": "dft", "known_error": "In our tests on 74 crystals, 83 quadrupole couplings of various elements lay typically 10% from the measured ones, and within 25% four times in five, though small ones can be far off."}, "notes": ["The gradients are for atoms at rest. Vzz is the tensor's principal value of largest size. A coupling is the size of eQVzz/h, for the isotope's tabulated quadrupole moment Q (Stone, IAEA, INDC(NDS)-0833, 2021).", "Spin–orbit coupling is left out, which can move the gradients at and beside Tl. In our tests it moved some heavy elements' by next to nothing, and Bi's in Bi₂Se₃ by over half.", "We haven't compared a gradient at Tl with measurement, so the known error doesn't cover it.", "The remaining notes are on the crystal's structure and ground state.", "Without spin–orbit coupling, the gap in r²SCAN of a halide of Tl or Pb is typically about 10% too narrow.", "With spin–orbit coupling a gap in r²SCAN is usually too narrow, so it needn't be nearer the real one than the gap without."], "structure": {"cell": {"a": 5.125, "c": 6.082}, "sites": [["Li", "1a", 0, 0, 0], ["Tl", "1d", "1/3", "2/3", 0.5], ["Ge", "1e", "2/3", "1/3", 0], ["F", "6l", 0.3654, 0.0576, 0.8302]], "relaxed_in": "r²SCAN", "starting_structure": "a calculated one from the Alexandria database"}, "values": {"sites": {"Li": {"Vzz_1e21_V_per_m2": 0.01, "asymmetry": 0.0, "Vzz_axis": "along c", "isotope": "7Li", "quadrupole_coupling_size_MHz": 0.0099, "highest_NQR_line_MHz": 0.0049}, "Tl": {"Vzz_1e21_V_per_m2": -8.97, "asymmetry": 0.0}, "Ge": {"Vzz_1e21_V_per_m2": 0.32, "asymmetry": 0.0, "isotope": "73Ge", "quadrupole_coupling_size_MHz": 1.52, "highest_NQR_line_MHz": 0.254}, "F": {"Vzz_1e21_V_per_m2": 13.0, "asymmetry": 0.15}}}, "ground_state": {"method": "r²SCAN", "program": "dft", "energy_above_hull_meV_per_atom": 17, "magnetic_order": "none"}, "run_times": {"this_property": ["r²SCAN single point with electric field gradients (9 atoms, 294 k-points): 15 s on 4 vCPUs (Intel Xeon)."]}}